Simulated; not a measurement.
{"formula": "V5Ru4Ir", "space_group": "P4/mmm", "property": "Mössbauer parameters", "of": {"nucleus": "193Ir"}, "method": {"name": "r²SCAN", "program": "dft", "known_error": "These runs use the DFT code's usual PAW data, as the ground state did."}, "notes": ["The hyperfine field rests on the calculated magnetic order, leaves out its orbital and dipolar parts, which can be as large, and isn't given as a value. It has hardly been tested at this nucleus, and may be several times off.", "Spin–orbit coupling is left out, which can move the gradients at and beside Ir. In our tests it moved some heavy elements' by next to nothing, and Bi's in Bi₂Se₃ by over half.", "The gradients are those of the magnetic state, whose order, uneven filling of the orbitals or slight distortion can give a site a gradient or an asymmetry that the structure's symmetry forbids.", "The remaining notes are on the crystal's structure and ground state.", "r²SCAN can give a metal moments that are too large, or that the real one lacks, and can choose the wrong order."], "caution": "The crystal's structure or ground state is in some doubt; see the notes after the results.", "structure": {"cell": {"a": 2.898, "c": 16.156}, "sites": [["V", "1a", 0, 0, 0], ["V", "2g", 0, 0, 0.195], ["V", "2g", 0, 0, 0.3931], ["Ru", "2h", 0.5, 0.5, 0.0978], ["Ru", "2h", 0.5, 0.5, 0.2864], ["Ir", "1d", 0.5, 0.5, 0.5]], "relaxed_in": "r²SCAN", "starting_structure": "a calculated one from the Alexandria database"}, "values": {"sites": {"Ir": {"isomer_shift_mm_per_s": 1.0, "quadrupole_splitting_mm_per_s": 0.86, "Vzz_1e21_V_per_m2": 5.58, "asymmetry": 0, "Vzz_axis": "along c", "contact_hyperfine_field_T": null}}}, "ground_state": {"method": "r²SCAN", "program": "dft", "energy_above_hull_meV_per_atom": 82, "magnetic_order": "ferrimagnetic", "kind_of_order_is_decided_in_this_method": false}, "notes_on_the_results": {"notes": ["The parameters are for atoms at rest. Velocities are for the γ ray of 73 keV. The splitting has the sign of eQVzz, for the ground level's tabulated quadrupole moment Q of +751 mb (Stone, IAEA, INDC(NDS)-0833, 2021).", "At Ir the calculation gives a contact hyperfine field of −73.1 T, counted as positive along the crystal's net spin moment.", "By Löwdin's projections in the DFT code, Ir's d orbitals hold 7.98 electrons, and dxy + dx²−y² − (dxz + dyz)/2 − dz² is −0.07, with z along the axis of Vzz. These counts move charge from anions to cations, so they compare only between sites with like neighbours, and to about 0.03 electron. A positive imbalance makes Vzz more positive, but uneven p orbitals, which aren't counted, often outweigh it.", "The isomer shift is against Ir metal, from the density at the nucleus by a straight line that is fitted to the measured shifts of 7 sites. So few sites make the known error itself unsure, and five of them are complex ions, which we calculated in salts of our own choice.", "The remaining notes are on the crystal's structure and ground state.", "The magnetic order is undecided, since the lowest states are too close to rank with confidence."]}, "run_times": {"this_property": ["r²SCAN single point with electric field gradients (10 atoms, 2,904 k-points, spin-polarised): 73 s on 16 vCPUs (Intel Xeon).", "r²SCAN single point with electric field gradients on a coarser k-mesh as a check (10 atoms, 1,452 k-points, spin-polarised): 1.8 min on 4 vCPUs (Intel Xeon).", "r²SCAN single point (10 atoms, 676 k-points, spin-polarised): 19 s on 16 vCPUs (AMD EPYC).", "Together these used 32 vCPU-minutes."]}}